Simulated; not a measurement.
{"formula": "Cs2Cu3ZrF12", "space_group": "R-3m", "property": "magnetic ground state among collinear orders", "method": {"name": "r²SCAN+U (U = 3 eV on Cu)", "program": "dft", "known_error": "It can choose the wrong order, or give one to a crystal that really has none, and on three antiferromagnets of divalent Cu in our tests, r²SCAN with a U made the strongest coupling 1.3 to 1.9 times the measured one. Its competing phases and elements may have used one too. Put on one zero, their energies agreed within 0.13 meV per atom in nine of ten, but about one magnetic run in fifty ended in another state."}, "notes": ["The moments are spins alone, and a site's is that within a sphere whose radius is about 0.4 of its atom's shortest bond.", "A label such as F1 counts that element's sites, in the structure's order.", "In our tests on five chlorides and bromides, the gap in r²SCAN with a U was up to 1.5 eV too narrow. We have tested no fluoride, whose gap may be several eV too narrow."], "caution": "Some of these results are doubtful; see the notes after them.", "values": {"magnetic_order": "ferrimagnetic", "kind_of_order_is_decided_in_this_method": false, "net_moment_μB_per_formula_unit": 1.0, "magnetisation_T": 0.039, "site_moments_μB": {"Cu": [0.8, -0.79], "F1": [0.08, 0.0]}, "list_of_orders": [{"order": "spins opposed in 2/3 of the Cu–Cu pairs at 3.58 Å, 2/3 at 6.20 Å and 1/3 at 7.11 Å", "energy_meV_per_magnetic_atom": -22}, {"order": "the ground state's order (spins opposed in 2/3 of the Cu–Cu pairs at 3.58 Å, 2/3 at 6.20 Å and 2/3 at 7.11 Å)", "energy_meV_per_magnetic_atom": -22}, {"order": "spins opposed in 2/3 of the Cu–Cu pairs at 3.58 Å, 1/3 at 6.20 Å and 1/3 at 7.11 Å", "energy_meV_per_magnetic_atom": -22}, {"order": "spins opposed in 1/3 of the Cu–Cu pairs at 3.58 Å, 2/3 at 6.20 Å and 2/3 at 7.11 Å", "energy_meV_per_magnetic_atom": -11.4}, {"order": "parallel spins", "energy_meV_per_magnetic_atom": 0}]}, "structure": {"cell": {"a": 7.164, "c": 20.408}, "sites": [["Cs", "6c", 0, 0, 0.3964], ["Cu", "9d", 0.5, 0, 0.5], ["Zr", "3a", 0, 0, 0], ["F", "18h", 0.13, 0.87, 0.1803], ["F", "18h", 0.1351, 0.8649, 0.9452]], "relaxed_in": "r²SCAN+U (U = 3 eV on Cu)", "starting_structure": "a measured one from the Crystallography Open Database"}, "ground_state": {"method": "r²SCAN+U", "program": "dft", "energy_above_hull_meV_per_atom": 5}, "notes_on_the_results": {"notes": ["By their coarse meshes of k-points, the list's energies can be several meV off.", "The crystal lies 5 meV per atom above another structure of this formula, a measured one (COD 4000810) in space group P2_1/m.", "The magnetic order is undecided, since the lowest states are too close to rank with confidence. One of them has opposed spins and no net moment, and the values are for another. Spins are opposed in 2/3 of the Cu–Cu pairs at 3.58 Å. The pairs that F bridges at over 140° are Cu–F–Cu at 3.58 Å (141°), 2/3 opposed.", "This is the lowest state found from seven collinear starts. The list's distances and energies, per Cu, are from rougher runs with fewer k-points, on the structure relaxed from parallel spins. With the two compared states relaxed and with the full k-points, this state lies 23 meV per Cu below parallel spins. The gap depends on the order: in r²SCAN+U and on the same k-points, another state, with opposed spins and no net moment, has a gap that is 0.17 eV wider. The list leaves out further states, from 0.0 up.", "By our own fit to the orders' energies, the Cu–Cu pairs at 3.58 Å favour opposed spins, yet this order has 1/3 of them parallel. So a non-collinear order, which this search leaves out, may be lower.", "In its magnetic order, a distortion shifts atoms by up to 0.01 Å, which is averaged out in the structure that is given.", "The electrons with a U may settle in several states, and this is the lowest that a search found in this cell."]}}